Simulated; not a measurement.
{"formula": "CoP3", "space_group": "Im-3", "property": "relaxed structure and ground state", "method": {"name": "PBE", "program": "dft", "in_general": "The crystal is relaxed with density functional theory in a plane-wave PAW code, using PBE, a GGA functional, with spin. DFT starts from a learned potential's guess (PET-MAD or PET-OMat) where that lies near the starting structure, and from the starting structure too where the guess goes far. A few collinear magnetic orders are tried wherever a moment survives, and the relaxation keeps the starting symmetry unless such an order lowers it. All this is at 0 K, for perfectly ordered crystals, without zero-point energy, spin–orbit coupling, a Hubbard U or long-range dispersion forces."}, "values": {"volume_Å3_per_atom": 14.39, "density_g_per_cm3": 4.38, "formation_energy_eV_per_atom": -0.537, "band_gap_eV": 0.0, "magnetic_order": "none"}, "structure": {"cell": {"a": 7.723}, "sites": [["Co", "8c", 0.25, 0.25, 0.25], ["P", "24g", 0, 0.1462, 0.348]], "relaxed_in": "PBE", "starting_structure": "a measured one from the Crystallography Open Database", "before_relaxation": {"space_group": "Im-3", "cell": {"a": 7.711}, "sites": [["Co", "8c", 0.25, 0.25, 0.25], ["P", "24g", 0, 0.1451, 0.349]]}}, "measured": ["Measured at an unlisted temperature: a = 7.711 Å (Jeitschko et al., Zeitschrift für anorganische und allgemeine Chemie 626, 1112, 2000; COD 1526482). The relaxed volume is 0.5% larger. In the measured cell, the relaxed fractional coordinates put every atom within 0.02 Å of its measured place."], "notes_on_the_results": {"notes": ["Relaxed CoP₃: space group Im-3, 16 atoms in the primitive cell, 14.39 Å³ per atom, 4.38 g/cm³", "Neighbours: Co has 6 P at 2.22 Å [CoP₆ octahedron, angles 84 to 96°]. P has 2 Co at 2.22 Å and 2 P at 2.26 and 2.35 Å. The shortest Co–Co distance is 3.86 Å.", "Formation energy: −0.537 eV per atom, from ferromagnetic hcp Co (space group P6_3/mmc) and black P (space group Cmce; measured enthalpies start from red P or else from white P, which lies higher).", "Magnetism: no moments. No lower state came from starting with parallel spins.", "Band gap (PBE): none, as the valence and conduction bands overlap, by at least 0.12 eV. The density of states at the Fermi level, averaged over about 0.1 eV, is 0.04 per eV per atom."]}, "run_times": {"this_calculation": ["PBE single point, 5 runs (16 atoms): from 3 s (6×6×6 k-mesh, light settings) to 15 s (4×4×4 k-mesh, spin-polarised) on 4 vCPUs (AMD EPYC), summing to 46 s.", "PBE relaxation (16 atoms, 6×6×6 k-mesh, 4 steps): 32 s on 4 vCPUs (AMD EPYC).", "PBE single point with band energies, 2 runs (16 atoms, 6×6×6 k-mesh): 6 s (bands at 12 k-points) and 10 s (bands at 57 k-points) on 4 vCPUs (AMD EPYC).", "PBE single point with band energies (16 atoms, 6×6×6 k-mesh, bands at 191 k-points): 6 s on 16 vCPUs (AMD EPYC).", "Together these used 7.9 vCPU-minutes."]}}